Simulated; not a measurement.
{"formula": "Au5Ga2Sn2", "space_group": "C2/m", "property": "relaxed structure and formation energy", "method": {"name": "r²SCAN", "program": "dft", "known_error": "On alloys and other crystals with few anions or none in our tests, it missed measured formation enthalpies by 0.05 eV per atom and volumes by 1.5% on average. Its competing phases and elements may have used any of our builds. Put on one zero, their energies agreed within 0.13 meV per atom in nine of ten, but about one magnetic run in fifty ended in another state."}, "notes": ["DFT took every step of the relaxation. No distortion of lower symmetry was looked for, except any that an order of spins or orbitals brings, so the crystal may be unstable against one.", "The values with spin–orbit coupling rest on a further run, with no atom moved. All the others leave it out.", "The hull is built from a list of measured and predicted phases of these elements, in the same method. Most of those were relaxed by a learned potential and then loosely by DFT, which in a few left the potential's cell as it was.", "In our tests the cohesive energies of 22 transition metals missed by 0.4 eV per atom on average, and a compound carries its elements' errors in proportion.", "The states at the Fermi level are averaged over about 0.1 eV.", "A label such as Au1 counts that element's sites, in the structure's order.", "The formation energy is relative to fcc Au, α-Ga and grey Sn.", "r²SCAN puts grey tin, the reference for Sn, about 0.1 eV per atom too far below white tin, the metal (against the real difference in Mehl et al., arXiv:2010.07168). So a metal's formation energy can be about 0.1 eV too high for each Sn atom, as our fit to measured intermetallics also finds, with a wide scatter. That changes its energy above the hull only where elemental Sn is a competing phase."], "structure": {"cell": {"a": 12.981, "b": 4.459, "c": 8.488, "beta": 127.53}, "sites": [["Au", "2a", 0, 0, 0], ["Au", "4i", 0.1146, 0, 0.6995], ["Au", "4i", 0.3568, 0, 0.7392], ["Ga", "4i", 0.1265, 0, 0.4026], ["Sn", "4i", 0.3706, 0, 0.0864]], "relaxed_in": "r²SCAN", "before_relaxation": {"source": "a calculated one from the Alexandria database", "space_group": "C2/m", "cell": {"a": 13.087, "b": 4.565, "c": 8.578, "beta": 127.64}, "sites": [["Au", "2a", 0, 0, 0], ["Au", "4i", 0.1147, 0, 0.7003], ["Au", "4i", 0.3566, 0, 0.7389], ["Ga", "4i", 0.1254, 0, 0.4003], ["Sn", "4i", 0.3709, 0, 0.0875]]}}, "values": {"formation_energy_eV_per_atom": -0.086, "energy_above_hull_meV_per_atom": 76, "cohesive_energy_eV_per_atom": 3.34, "band_gap_eV": 0.0, "states_at_fermi_level_per_eV_per_atom": 0.39, "unenhanced_sommerfeld_coefficient_mJ_per_K2_per_mol_of_atoms": 0.91, "density_g_per_cm3": 11.61, "volume_Å3_per_atom": 21.64, "magnetic_order": "none", "formation_energy_with_spin_orbit_eV_per_atom": -0.09, "band_gap_with_spin_orbit_eV": 0.0, "states_at_fermi_level_with_spin_orbit_per_eV_per_atom": 0.4, "dimensions_of_bonding": 3, "is_polar": false, "nearest_neighbours_Å": {"Au–Ga": 2.59, "Au–Sn": 2.81}, "neighbours": {"Au1": "2 Ga at 2.75 Å, 4 Au at 2.88 Å and 4 Sn at 3.14 Å", "Au2": "2 Ga at 2.62 and 2.69 Å, 3 Sn (2 at 2.81 and 1 at 2.92 Å) and 2 Au at 2.84 and 2.95 Å", "Au3": "3 Ga (1 at 2.59 and 2 at 2.60 Å), 2 Sn at 2.84 and 2.89 Å and 3 Au (2 at 2.88 and 1 at 2.95 Å)", "Ga": "6 Au at 2.59 to 2.75 Å", "Sn": "7 Au at 2.81 to 3.14 Å and 2 Sn at 3.37 Å"}, "shortest_distances_of_other_pairs_Å": {"Ga–Ga": 3.39, "Ga–Sn": 3.51}, "lowest_mixture_of_other_formulas": [{"formula": "Au3Ga2", "space_group": "Pnma", "share_of_atoms": 0.556, "formation_energy_eV_per_atom": -0.187, "structure_is_from": "Alexandria"}, {"formula": "AuSn", "space_group": "P6_3/mmc", "share_of_atoms": 0.444, "formation_energy_eV_per_atom": -0.13, "structure_is_from": "the Materials Project"}], "energy_above_that_mixture_meV_per_atom": 76}, "notes_on_the_results": {"notes": ["Another structure of this formula, one from Alexandria in space group C2/m too but with its atoms arranged differently, lies 54 meV per atom below the crystal. That structure has a formation energy of −0.140 eV per atom and 20.2 Å³ per atom, and is listed with 9 atoms in its primitive cell. On its own mesh of k-points, that structure's gap is zero in r²SCAN.", "No lower state came from starting with parallel spins."]}, "run_times": {"relaxation_and_ground_state": ["The learned potential PET-MAD, first guess at the structure, which DFT may not use (9 atoms): 9 s on 4 vCPUs (AMD EPYC).", "r²SCAN single point, 8 runs (9 atoms): from 18 s (45 k-points, spin-polarised) to 39 s (160 k-points, spin-polarised, light settings) on 4 vCPUs (Intel Xeon), summing to 4.0 min.", "r²SCAN single point, 2 runs (9 atoms): 8 s (480 k-points) and 20 s (525 k-points) on 16 vCPUs.", "r²SCAN relaxation, 4 runs (9 atoms): from 13 s (480 k-points, 5 steps) to 52 s (525 k-points, 5 steps) on 16 vCPUs, summing to 1.8 min.", "r²SCAN relaxation (9 atoms, 72 k-points, 6 steps): 20 s on 4 vCPUs (Intel Xeon).", "r²SCAN single point with band energies (9 atoms, 240 k-points, bands at 315 k-points): 27 s on 16 vCPUs (Intel Xeon).", "r²SCAN single point with density of states (9 atoms, 108 k-points, 864-point k-mesh for the density of states): 16 s on 16 vCPUs (Intel Xeon).", "r²SCAN+SOC single point with density of states (9 atoms, 108 k-points, 864-point k-mesh for the density of states): 62 s on 16 vCPUs (Intel Xeon).", "Together these used 83 vCPU-minutes."]}}